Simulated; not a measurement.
{"formula": "PuO2(OH)2", "space_group": "C2/m", "property": "magnetic ground state among collinear orders", "method": {"name": "r²SCAN+rVV10", "program": "dft", "known_error": "On compounds of Ce, Yb and the actinides in our tests, it told rightly whether a magnet has a net moment or is an antiferromagnet in 29 of 41, and gave moments to 30 of 43 that have no magnetic order."}, "notes": ["The moments are spins alone, and a site's is that within a sphere whose radius is about 0.4 of its atom's shortest bond.", "A label such as O1 counts that element's sites, in the structure's order.", "The values with spin–orbit coupling rest on a further run, with no atom moved and the spins started along c. All the others leave it out. A small change in an actinide's spin doesn't show that the coupling matters little.", "A partly filled 5f shell has several states in r²SCAN, and a calculation can end in one that is up to 0.1 eV per atom above the lowest, with another gap and another ranking of the magnetic orders.", "The moments on plutonium are the spins alone, without the orbital moment, which opposes the spin and is usually as large or larger. The real moments on plutonium, and their order, may be quite different, or they may vanish.", "r²SCAN puts the filled 5f levels of plutonium too high and the empty ones too low, so the real gap may be much wider than r²SCAN's, as it was by 1.5 to 2 eV in our tests of three dioxides."], "caution": "Some of these results are doubtful; see the notes after them.", "structure": {"cell": {"a": 7.122, "b": 4.197, "c": 5.65, "beta": 113.75}, "sites": [["Pu", "2a", 0, 0, 0], ["O", "4i", 0.1191, 0, 0.3396], ["O", "4i", 0.3032, 0, 0.9034], ["H", "4i", 0.242, 0, 0.7155]], "relaxed_in": "r²SCAN+rVV10", "starting_structure": "a calculated one from the Alexandria database"}, "values": {"magnetic_order": "antiferromagnetic", "kind_of_order_is_decided_in_this_method": true, "net_moment_μB_per_formula_unit": 0.0, "site_moments_μB": {"Pu": [1.64, -1.64], "O1": [0.1, -0.1]}, "with_spin_orbit": {"sizes_of_spin_moments_μB": {"Pu": 1.54}}, "without_it_on_the_same_k_points": {"sizes_of_spin_moments_μB": {"Pu": 1.64}}, "list_of_orders": [{"order": "the ground state's order (spins opposed in all of the Pu–Pu pairs at 4.13 Å, none at 5.65 Å and none at 7.09 Å)", "energy_meV_per_magnetic_atom": -1.8}, {"order": "spins opposed in all of the Pu–Pu pairs at 4.13 Å, all at 5.65 Å and all at 7.09 Å", "energy_meV_per_magnetic_atom": -1.6}, {"order": "spins opposed in half of the Pu–Pu pairs at 4.13 Å, all at 5.65 Å and none at 7.09 Å", "energy_meV_per_magnetic_atom": -1.5}, {"order": "spins opposed in half of the Pu–Pu pairs at 4.13 Å, none at 5.65 Å and all at 7.09 Å", "energy_meV_per_magnetic_atom": -1.3}, {"order": "parallel spins", "energy_meV_per_magnetic_atom": 0}]}, "ground_state": {"method": "r²SCAN+rVV10", "program": "dft", "energy_above_hull_meV_per_atom": 21}, "notes_on_the_results": {"notes": ["A run with spin–orbit coupling can settle in several states, so it was started both afresh and from the saved density of a run without the coupling. The start from the density gives the values with the coupling, since it ended 37 meV per Pu atom below the fresh start, which had a gap of 1.06 eV. A further start, from very small moments on Pu, ended no lower. These starts can't rule out a still lower state. Each run that read the density was on the DFT code, and its time includes a repeat of the run that saved it.", "By their coarse meshes of k-points, the list's energies can be several meV off.", "The crystal's relaxation moved far from the starting structure.", "Spins are opposed in all of the Pu–Pu pairs at 4.13 Å and in none at 4.20 Å. The spins form alternating (100) layers, 3.3 Å apart.", "This is the lowest state found from 12 collinear starts. The list's distances and energies, per Pu, are from rougher runs with fewer k-points, on the structure relaxed from parallel spins. With the full k-points, this state lies 1.9 meV per Pu below parallel spins. Relaxing the crystal in its magnetic order failed or led to another order, so its structure is not its own minimum. The list leaves out further states, from −1.2 up."]}}